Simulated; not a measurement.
{"formula": "Ti4SnBi", "space_group": "C2/m", "property": "orbital make-up of the electronic states", "method": {"name": "r²SCAN, with Löwdin's projections of the states", "program": "our DFT code", "known_error": "In our tests on 61 crystals, our DFT code and VASP agreed within 0.05 eV on a centre and 1 point on a share nine times in ten, but another choice of orbitals often changes a share by 10 to 60% of itself, and typically moves a centre by 0.1 eV, or by 0.3 for an early metal's d and 0.7 for a metal's p."}, "notes": ["Our DFT code projects the states on free atoms' orbitals, made orthogonal by Löwdin's method, and our own script averages over energy, so counts and shares are approximate.", "A shell's centre is the mean energy of the middle 80% of its filled states, over all its element's atoms, and its marks are the means around their 10% and 90% points. Its count includes its share of the bonds, so a formally empty shell has one too.", "Energies are from the Fermi level, and states are counted down to −17 eV. A shell may have gaps between its marks, so its centre is a mean and needn't be a level. Weight in a distant band can pull a mark far out, and the centre too.", "Densities of states are of both spins, and are converged to about 5%, except beside narrow peaks and in dips. Those at the Fermi level are averaged over about 0.1 eV, so beside a steep edge they take in its tail.", "The rest of the states lies in shells that aren't named, such as most elements' outer s, or in no orbital, as between the atoms. Most metals' empty p shells aren't projected on, so their neighbours' counts and shares take in part of that weight.", "These states are calculated without spin–orbit coupling, which would split Bi 6p and Sn 5p."], "caution": "The crystal's structure or ground state is in some doubt; see the notes after the results.", "values": {"filled_shells": {"Ti 3d": {"electrons_per_atom": 3.0, "centre_eV": -1.22, "lower_mark_eV": -3.8, "upper_mark_eV": -0.3}, "Sn 5s": {"electrons_per_atom": 1.4, "centre_eV": -7.97, "lower_mark_eV": -9.0, "upper_mark_eV": -4.6}, "Sn 5p": {"electrons_per_atom": 3.1, "centre_eV": -2.93, "lower_mark_eV": -5.3, "upper_mark_eV": -0.8}, "Bi 6s": {"electrons_per_atom": 1.6, "centre_eV": -11.88, "lower_mark_eV": -12.6, "upper_mark_eV": -8.3}, "Bi 6p": {"electrons_per_atom": 3.6, "centre_eV": -3.71, "lower_mark_eV": -5.6, "upper_mark_eV": -1.3}}, "states_at_the_fermi_level_per_eV_per_atom": 0.61, "mean_states_per_eV_per_atom_in_ranges_from_the_fermi_level": {"−1.5 to 0 eV": 1.19, "−0.3 to 0 eV": 0.79, "0 to 0.3 eV": 0.49, "0 to 1.5 eV": 0.96}, "shares_at_the_fermi_level_percent": {"Ti 3d": 90, "Sn 5p": 3, "Bi 6p": 2, "the rest": 4}, "states_at_the_fermi_level_per_eV_per_atom_of_its_element": {"Ti 3d": 0.83, "Sn 5s": 0.008, "Sn 5p": 0.13, "Bi 6s": 0.008, "Bi 6p": 0.071}}, "structure": {"cell": {"a": 9.667, "b": 3.549, "c": 7.065, "beta": 111.44}, "sites": [["Ti", "4i", 0.3309, 0, 0.1613], ["Ti", "4i", 0.3318, 0, 0.6701], ["Sn", "2a", 0, 0, 0], ["Bi", "2c", 0, 0, 0.5]], "relaxed_in": "r²SCAN", "starting_structure": "a calculated one from the Alexandria database"}, "ground_state": {"method": "r²SCAN", "program": "our DFT code", "energy_above_hull_meV_per_atom": 55, "magnetic_order": "ferromagnetic"}, "notes_on_the_results": {"notes": ["Within 1.5 eV of the Fermi level the density of states, per eV and atom and averaged over about 0.1 eV, is highest (1.89) at −0.85 eV. It stays above half of that from −1.33 to −0.38 eV. Within 1.5 eV of the Fermi level it is lowest (0.43) at +0.15 eV.", "The remaining notes are on the crystal's structure and ground state.", "DFT often gives a metal weak moments that the real one lacks, so this one's may not be real."]}, "run_times": {"this_property": ["Our DFT code, r²SCAN single point with density of states (6 atoms, 726 k-points, 4,000-point k-mesh for the density of states, spin-polarised): 81 s on 16 vCPUs (AMD EPYC)."]}}